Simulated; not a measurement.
{"formula": "Ba2CoF6", "space_group": "Cmce", "property": "relaxed structure and formation energy", "method": {"name": "r²SCAN+U (U = 2.3 eV on Co)", "program": "dft", "known_error": "On oxides and halides with a U in our tests, it missed measured formation enthalpies by 0.03 eV per atom and volumes by 1% on average. Its competing phases and elements may have used any of our builds. Put on one zero, their energies agreed within 0.13 meV per atom in nine of ten, but about one magnetic run in fifty ended in another state."}, "notes": ["A learned potential took the relaxation's first steps, and DFT finished it. No distortion of lower symmetry was looked for, except any that an order of spins or orbitals brings, so the crystal may be unstable against one.", "The hull is built from a list of measured and predicted phases of these elements, in the same method. Most of those were relaxed by a learned potential and then loosely by DFT, which in a few left the potential's cell as it was.", "The energies of the metals with a U, and of O₂, F₂ and Cl₂, each have a shift that is fitted to measured formation enthalpies.", "In our tests on fluorides of Cr and Co, the method favoured the metal's higher valence by about 0.2 eV per metal atom, which bears on the energy above the hull.", "A label such as F1 counts that element's sites, in the structure's order.", "The formation energy is relative to bcc Ba, Co's fitted energy and F₂'s fitted energy.", "In our tests on five chlorides and bromides, the gap in r²SCAN with a U was up to 1.5 eV too narrow. We have tested no fluoride, whose gap may be several eV too narrow.", "r²SCAN+U can choose the wrong magnetic order, or give one to a crystal that really has none."], "caution": "Some of these results are doubtful; see the notes after them.", "values": {"formation_energy_eV_per_atom": -3.565, "energy_above_hull_meV_per_atom": 30, "band_gap_eV": 4.06, "gap_is_direct": false, "least_direct_gap_eV": 4.07, "density_g_per_cm3": 4.92, "volume_Å3_per_atom": 16.77, "magnetic_order": "ferromagnetic", "kind_of_order_is_decided_in_this_method": false, "net_moment_μB_per_formula_unit": 3.0, "dimensions_of_bonding": 3, "is_polar": false, "nearest_neighbours_Å": {"Co–F": 2.03, "Ba–F": 2.66}, "neighbours": {"Ba": "9 F at 2.66 to 2.80 Å", "Co": "6 F (4 at 2.03 and 2 at 2.12 Å) [CoF₆ octahedron, angles 81 to 99°]", "F1": "1 Co at 2.12 Å and 3 Ba (1 at 2.75, 1 at 2.78 and 1 at 2.80 Å)", "F2": "1 Co at 2.03 Å and 3 Ba (1 at 2.66, 1 at 2.70 and 1 at 2.71 Å)"}, "shortest_distances_of_other_pairs_Å": {"Ba–Co": 3.42, "Ba–Ba": 3.97}, "lowest_mixture_of_other_formulas": [{"formula": "Ba2Co3F10", "space_group": "C2/m", "share_of_atoms": 0.556, "formation_energy_eV_per_atom": -3.114, "structure_is_from": "Alexandria"}, {"formula": "BaF2", "space_group": "Fm-3m", "share_of_atoms": 0.444, "formation_energy_eV_per_atom": -4.197, "structure_is_from": "the Materials Project"}], "energy_above_that_mixture_meV_per_atom": 30}, "structure": {"cell": {"a": 7.881, "b": 10.334, "c": 7.412}, "sites": [["Ba", "8f", 0, 0.1756, 0.3911], ["Co", "4a", 0, 0, 0], ["F", "8f", 0, 0.0779, 0.7359], ["F", "16g", 0.1676, 0.1385, 0.0756]], "relaxed_in": "r²SCAN+U (U = 2.3 eV on Co)", "before_relaxation": {"source": "a calculated one from the Alexandria database", "space_group": "Cmce", "cell": {"a": 7.985, "b": 10.461, "c": 7.506}, "sites": [["Ba", "8f", 0, 0.1757, 0.3905], ["Co", "4a", 0, 0, 0], ["F", "8f", 0, 0.0777, 0.7342], ["F", "16g", 0.1672, 0.1379, 0.0747]]}}, "notes_on_the_results": {"notes": ["The lowest orders that were compared lie within 1 meV per magnetic atom of each other, so in this method the crystal would order only below about 10 K, if at all, unless other pairs of spins couple more strongly.", "Through its 9 F, Ba shares faces with 2 Ba and 2 Co, edges with 5 Ba, and corners with 2 Ba and 3 Co. Through its 6 F, Co shares faces with 4 Ba, and corners with 6 Ba.", "Another structure of this formula, one built by analogy with a form of Ba₂CuF₆, in space group Cmce too but with its atoms arranged differently, lies 28 meV per atom below the crystal. That structure has a formation energy of −3.593 eV per atom and 15.1 Å³ per atom, and is listed with 18 atoms in its primitive cell. On its own mesh of k-points, that structure's gap is 3.9 eV in r²SCAN+U (a full calculation may find another magnetic order, and a gap that differs by about 1 eV).", "Another structure of this formula, one from the Materials Project in space group I4/mmm, lies 23 meV per atom below the crystal.", "The magnetic order is undecided, since the lowest states are too close to rank with confidence.", "Occupations of the d shells' natural orbitals, out of 1 for each spin, with U = 2.3 eV on Co: Co, majority 1.00 × 5 and minority 1.00 × 2, 0.10, 0.08, 0.03.", "The electrons with a U may settle in several states, and this is the lowest that a search found in this cell. The orbitals with a U have less symmetry than the starting structure, and the atoms were free to follow.", "The band gap is indirect, from the zone-boundary point k = (0.5, 0.5, 0) to Γ. Both edges of the gap belong to the minority spin. The least direct gap within one spin lies at Γ. Here k is in the reciprocal axes of the conventional cell."]}, "run_times": {"relaxation_and_ground_state": ["The learned potential PET-OMat, first guess at the structure, which DFT may not use (18 atoms): 9 s on 4 vCPUs (AMD EPYC).", "r²SCAN+U single point, 10 runs (18 atoms): from 10 s (36 k-points, light settings) to 32 s (36 k-points, spin-polarised) on 4 vCPUs (AMD EPYC), summing to 3.2 min.", "r²SCAN+U single point, 7 runs (spin-polarised, light settings): from 10 s (18 atoms, 36 k-points) to 30 s (36 atoms, 24 k-points) on 16 vCPUs (AMD EPYC), summing to 2.1 min.", "r²SCAN+U search for the lowest filling of the orbitals, 2 runs (18 atoms, 8 k-points, spin-polarised, light settings): 24 s to 2.8 min each on 4 vCPUs (AMD EPYC).", "r²SCAN+U relaxation, 4 runs (18 atoms, spin-polarised): from 22 s (36 k-points, 5 steps) to 44 s (128 k-points, 2 steps) on 16 vCPUs (AMD EPYC), summing to 2.2 min.", "r²SCAN+U single point with band energies, 2 runs (18 atoms, 128 k-points, spin-polarised): 22 s (bands at 27 k-points) and 47 s (bands at 75 k-points) on 16 vCPUs (AMD EPYC).", "Together these used 1.9 vCPU-hours."]}}